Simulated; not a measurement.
{"formula": "PbVO3Cl", "space_group": "Pnma", "property": "Seebeck coefficient against doping and temperature", "of": {"carriers": "electrons"}, "method": {"name": "Boltzmann equation at a constant relaxation time, on r²SCAN's bands with spin–orbit coupling and without rVV10", "program": "The DFT code and BoltzTraP2 26.3.1", "known_error": "In our only tests with gaps over 1 eV in r²SCAN, on three oxides and TiCoSb, whose gaps reach 2.2 eV, it fell short of all 14 measured coefficients, typically by a third. Our checks add no k-points between the lines that a note describes, so a value can occasionally be off by several times what they show, above all where many bands cross near an edge, as in a supercell."}, "notes": ["Each mass is that of one parabolic band with as many electrons and the same conductivity or Seebeck coefficient.", "While one sign of carrier conducts, the coefficient depends on how the relaxation time changes with energy, and not on its length. The second set of values has scattering in proportion to the density of states, which in doped crystals missed measurements by more, nearly always falling short, and sometimes had the wrong sign.", "The highest power factor is sought among the dopings of 10¹⁷ to 10²¹ per cm³ that give the coefficient the carriers' own sign, and leave the Fermi level within 0.5 eV of the gap.", "Doping only moves the Fermi level in the static crystal's bands, which is crude at 10²¹ per cm³. Phonon drag and polarons are left out, and whether the crystal can be so doped or so heated isn't calculated.", "The remaining notes are on the crystal's structure and ground state.", "In our tests on thirteen oxides of pentavalent V, the gap in r²SCAN was from 13% narrower than the measured one to 30% wider, and more often wider."], "caution": "Some of these results are doubtful; see the notes after them.", "values": {"net_doping_per_cm3": [1e+18, 1e+19, 1e+20, 1e+21], "seebeck_coefficient_microvolt_per_K": {"300 K": [-689, -490, -292, -97], "600 K": [-739, -541, -342, -142], "900 K": [-768, -569, -371, -170]}, "seebeck_coefficient_with_scattering_by_density_of_states_microvolt_per_K": {"300 K": [-670, -471, -272, -70], "600 K": [-716, -517, -318, -116], "900 K": [-746, -548, -349, -147]}, "seebeck_coefficient_by_axis_microvolt_per_K": {"a": {"300 K": [-729, -531, -334, -149], "600 K": [-779, -581, -382, -180], "900 K": [-800, -601, -402, -200]}, "b": {"300 K": [-693, -494, -296, -104], "600 K": [-748, -549, -351, -152], "900 K": [-778, -579, -381, -181]}, "c": {"300 K": [-681, -482, -283, -82], "600 K": [-720, -521, -322, -116], "900 K": [-743, -544, -345, -140]}}, "conductivity_over_relaxation_time_1e18_per_ohm_m_s": {"300 K": [0.0077, 0.077, 0.75, 6.3], "600 K": [0.0051, 0.051, 0.5, 4.2], "900 K": [0.0034, 0.034, 0.34, 2.9]}, "conductivity_over_relaxation_time_by_axis_1e18_per_ohm_m_s": {"a": {"300 K": [0.00018, 0.0018, 0.018, 0.19], "600 K": [0.00017, 0.0017, 0.017, 0.16], "900 K": [0.00014, 0.0014, 0.013, 0.13]}, "b": {"300 K": [0.015, 0.15, 1.4, 12], "600 K": [0.01, 0.1, 1.0, 8.6], "900 K": [0.0072, 0.071, 0.71, 6.2]}, "c": {"300 K": [0.0083, 0.082, 0.81, 6.4], "600 K": [0.0049, 0.049, 0.48, 3.8], "900 K": [0.003, 0.03, 0.29, 2.4]}}, "fermi_level_above_the_conduction_band_bottom_eV": {"300 K": [-0.16, -0.1, -0.04, 0.04], "600 K": [-0.36, -0.25, -0.12, 0.01], "900 K": [-0.59, -0.41, -0.23, -0.04]}, "conductivity_mass_in_electron_masses": {"300 K": [3.7, 3.7, 3.7, 4.5], "600 K": [5.6, 5.6, 5.7, 6.7], "900 K": [8.2, 8.3, 8.4, 9.7]}, "seebeck_mass_in_electron_masses": {"300 K": [4.5, 4.5, 4.4, 3.5], "600 K": [3.4, 3.3, 3.3, 2.8], "900 K": [2.8, 2.8, 2.8, 2.5]}, "highest_power_factor_over_relaxation_time_1e10_W_per_m_K2_s": {"300 K": 8.6, "600 K": 9.5, "900 K": 8.7}, "doping_at_that_power_factor_per_cm3": {"300 K": 4e+20, "600 K": 5e+20, "900 K": 7e+20}, "seebeck_coefficient_at_that_power_factor_microvolt_per_K": {"300 K": -183, "600 K": -196, "900 K": -201}, "gap_of_these_bands_eV": 2.27}, "structure": {"cell": {"a": 10.026, "b": 5.247, "c": 7.093}, "sites": [["Pb", "4c", 0.1743, 0.25, 0.1051], ["V", "4c", 0.0287, 0.25, 0.5684], ["O", "4c", 0.1404, 0.25, 0.7313], ["O", "8d", 0.0894, 0.0061, 0.3875], ["Cl", "4c", 0.3951, 0.25, 0.4461]], "relaxed_in": "r²SCAN+rVV10", "starting_structure": "a measured one from the Crystallography Open Database"}, "ground_state": {"method": "r²SCAN+rVV10", "program": "dft", "energy_above_hull_meV_per_atom": 0, "magnetic_order": "none"}, "notes_on_the_results": {"notes": ["The bands have a gap of 2.27 eV, against a gap of 2.29 eV without spin–orbit coupling.", "Within 0.3 eV of their bottom, the conduction bands have minima at the zone-boundary point k = (0.5, 0, 0.5) (one valley, shared by 2 bands) and at the zone-boundary point k = (0.5, 0.5, 0.5) (one valley, shared by 2 bands, 0.28 eV higher). Here k is in the reciprocal axes of the conventional cell. Valleys with a barrier of under 15 meV between them count as one. Where two bands cross, the interpolation can make the crossing look like a valley.", "The sums count the calculated bands' states within 1.2 eV of the band edges, with BoltzTraP2's limit on the Fermi function's argument (fd._FD_XMAX) set to 60. For the second set, our script finds the mean squared velocity at each energy in bins of 0.005 meV, on up to eight randomly shifted k-meshes.", "BoltzTraP2 interpolated the bands from 278 k-points that symmetry leaves distinct, and misses further points near the edges by about 1 meV. The crystal's lattice planes lie up to 10.0 Å apart, so each k-point near a band edge was put on a line of 12 across the zone, at right angles to those planes. As a check, the sums were repeated with lines of half as many, and with a Fourier series that is smoother from one line to the next, each time with other random shifts. That changes the given tables of Seebeck coefficients and conductivities by 4% or less, with a coefficient's size taken as at least 86 μV/K and at most 500.", "The values without an axis are for grains of all orientations side by side. It can conduct under 5% as well along a as it does at best, so the coefficient there is of little use."]}, "run_times": {"this_property": ["r²SCAN single point (24 atoms, 36 k-points): 14 s on 4 vCPUs (AMD EPYC).", "r²SCAN single point (24 atoms, 108 k-points): 11 s on 16 vCPUs (AMD EPYC).", "r²SCAN single point with band energies, 2 runs (24 atoms, 36 k-points): 13 s (bands at 46 k-points) and 15 s (bands at 64 k-points) on 16 vCPUs (AMD EPYC).", "r²SCAN single point with band energies (24 atoms, 36 k-points, bands at 16 k-points): 22 s on 4 vCPUs (AMD EPYC).", "r²SCAN+SOC single point with band energies, 3 runs (24 atoms, 36 k-points): from 15 s (bands at 8 k-points) to 79 s (bands at 123 k-points) on 16 vCPUs, summing to 2.2 min.", "r²SCAN+SOC single point with band energies (24 atoms, 36 k-points, bands at 165 k-points): 2.0 min on 16 vCPUs (Intel Xeon).", "BoltzTraP2, band interpolation and Boltzmann transport, 3 runs (24 atoms, 22 bands): from 19 s to 22 s (both of those: 278 irreducible k-points) on 4 vCPUs (AMD EPYC), summing to 61 s.", "BoltzTraP2, band interpolation and search for valleys (24 atoms, 22 bands, 119 irreducible k-points): 3 s on 4 vCPUs (AMD EPYC).", "Together these used 85 vCPU-minutes."]}}